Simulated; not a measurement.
{"material": "amorphous Si₀.₅Zn₀.₅O₀.₉₁N₀.₃₉ on Si", "family": "amorphous insulators on silicon, germanium and other cubic channels", "design": {"channel": "Si", "host": "Zn", "guest": "Si", "share": 0.5, "nitrogen": 0.3}, "what": "one periodic stack of amorphous Si₀.₅Zn₀.₅O₀.₉₁N₀.₃₉ and Si(001), with two interfaces", "formula": "Zn33N30O70Si121", "method": "A stack is periodic, with two abrupt interfaces on Si(001), and has no native oxide, interlayer, hydrogen or fixed charge. The insulator has just enough extra anions to take the electrons of the faces' cut bonds. The insulator was melted and quenched between the faces by the learned potential PET-MAD, with every mass set to 25 u, under restraints that keep the channel whole, its back bonds free of anions, the anions apart and the film unpolarised. Then r²SCAN relaxed it for up to about eight steps at one k-point, with the channel's inner planes held, and lined up the two sides by the potentials at their atoms. The insulator's edges are medians over 6 cells of the glass alone, which PET-MAD quenched and r²SCAN relaxed. They are from PBE0 with 1/ε∞ of exact exchange, in one snapshot of PET-MAD's zero-point and 300 K vibrations. The channel's edges are HSE06's at r²SCAN's lattice, with the valence edge raised as spin–orbit coupling raises r²SCAN's. The code is our DFT code, but for the channel's lattice and spin–orbit shift and the glass's ε∞, which are VASP's.", "check_against_measurements": {"summary": "This method failed its check, against internal photoemission from one group on 12 channels and photoemission from seven groups on silicon. Between channels, a change in the insulator's conduction edge over the channel's valence edge was 0.68 eV off (root mean square), where 0.5 was allowed and predicting no change gives 0.70. A change of insulator was 0.69 eV off for electrons, against 0.64, and 0.87 for holes, against 0.92. Without silica, both were about twice as far off as predicting no change. Against internal photoemission, the conduction edges of insulators other than silica lay 0.5 eV too low on silicon, on average, and 0.5 eV too high on germanium. Barriers for holes were 0.7 eV too high on average, and Al₂O₃'s and HfO₂'s on silicon 0.9 to 2.3 eV too high. Nine of the alloy channels weren't compared, SiGe among them. The channel's gap, which the barrier for electrons subtracts, is unchecked, as are the density, the permittivity and the bonds.", "properties": {}}, "caveats": ["The potential feels no long-range field, and it sets where the ions near the interface end up, and so the interface's dipole. Melting eight pairs again in r²SCAN moved their mean barriers by up to 0.7 eV, and the standard errors leave that out.", "A stack has a gap if r²SCAN gives it over 0.3 eV at its one k-point. The others are averaged in, and the mean is unsound if they are the majority.", "By our own rule, a cell is partly crystallised if its cations' strongest Bragg peak is over half a perfect crystal's. Glassy ones have 0.15 to 0.4 of it, and some lie between.", "The hybrid's gaps of these glasses can miss those of real films by about 2 eV either way. Silica's is 9.9 eV against a measured 8.9 (Afanas'ev and Stesmans, 2000)."], "against_photoemission": "This very pair wasn't compared. In the check's Si₀.₅₇Hf₀.₄₃O₁.₂₆N₀.₄₉ on Si, the insulator's conduction edge over the channel's valence edge is 0.38 eV above one group's measured value, and the barrier for holes is 0.60 eV above one group's measured value. Nitrogen moves the valence edge, and this design may miss by another amount.", "this_stack": {"electron_barrier_ev": 0.804, "hole_barrier_ev": 2.971, "r2scan_gap_at_one_k_point_ev": 0.584}, "mean_of_all_stacks": {"electron_barrier_ev": null, "hole_barrier_ev": null, "percent_with_a_gap": 40.0}, "partly_crystallised": false, "strongest_bragg_peak_of_the_cations": 0.18, "mean_atom_of_the_channel_faces": {"bonds_to_insulator_anions": 1.938, "bonds_to_insulator_cations": 0.25, "bonds_along_the_face": 0.0, "share_with_under_four_bonds": 0.0}, "largest_force_left_ev_angstrom": 0.244, "quench_ps": 14.7, "structure_from_learned_potential": {"lattice_angstrom": [[10.88, 0.0, 0.0], [0.0, 10.88, 0.0], [0.0, 0.0, 33.779]], "sites_fractional": [["Si", 0.0257, 0.0076, 0.4], ["Si", 0.204, 0.222, 0.4115], ["Si", 0.9757, 0.4842, 0.4098], ["Si", 0.2625, 0.7589, 0.3978], ["Si", 0.4691, 0.9664, 0.3999], ["Si", 0.7702, 0.2787, 0.4009], ["Si", 0.5461, 0.5171, 0.4054], ["Si", 0.7265, 0.7479, 0.4025], ["Si", 0.1206, 0.3774, 0.3673], ["Si", 0.365, 0.1301, 0.368], ["Si", 0.1344, 0.8777, 0.357], ["Si", 0.3824, 0.6116, 0.3648], ["Si", 0.6343, 0.3817, 0.3591], ["Si", 0.8735, 0.1198, 0.3629], ["Si", 0.6194, 0.8761, 0.3594], ["Si", 0.8744, 0.6284, 0.3649], ["Si", 0.001, 0.2498, 0.324], ["Si", 0.2576, 0.0083, 0.3209], ["Si", 0.9992, 0.7488, 0.3226], ["Si", 0.2492, 0.4951, 0.3245], ["Si", 0.4978, 0.2501, 0.3249], ["Si", 0.7488, 0.0009, 0.3216], ["Si", 0.4963, 0.7439, 0.322], ["Si", 0.7561, 0.5081, 0.3209], ["Si", 0.125, 0.125, 0.2818], ["Si", 0.375, 0.375, 0.2818], ["Si", 0.125, 0.625, 0.2818], ["Si", 0.375, 0.875, 0.2818], ["Si", 0.625, 0.125, 0.2818], ["Si", 0.875, 0.375, 0.2818], ["Si", 0.625, 0.625, 0.2818], ["Si", 0.875, 0.875, 0.2818], ["Si", 0.0, 0.0, 0.2416], ["Si", 0.25, 0.25, 0.2416], ["Si", 0.0, 0.5, 0.2416], ["Si", 0.25, 0.75, 0.2416], ["Si", 0.5, 0.0, 0.2416], ["Si", 0.75, 0.25, 0.2416], ["Si", 0.5, 0.5, 0.2416], ["Si", 0.75, 0.75, 0.2416], ["Si", 0.125, 0.375, 0.2013], ["Si", 0.375, 0.125, 0.2013], ["Si", 0.125, 0.875, 0.2013], ["Si", 0.375, 0.625, 0.2013], ["Si", 0.625, 0.375, 0.2013], ["Si", 0.875, 0.125, 0.2013], ["Si", 0.625, 0.875, 0.2013], ["Si", 0.875, 0.625, 0.2013], ["Si", 0.0, 0.25, 0.161], ["Si", 0.25, 0.0, 0.161], ["Si", 0.0, 0.75, 0.161], ["Si", 0.25, 0.5, 0.161], ["Si", 0.5, 0.25, 0.161], ["Si", 0.75, 0.0, 0.161], ["Si", 0.5, 0.75, 0.161], ["Si", 0.75, 0.5, 0.161], ["Si", 0.125, 0.125, 0.1208], ["Si", 0.375, 0.375, 0.1208], ["Si", 0.125, 0.625, 0.1208], ["Si", 0.375, 0.875, 0.1208], ["Si", 0.625, 0.125, 0.1208], ["Si", 0.875, 0.375, 0.1208], ["Si", 0.625, 0.625, 0.1208], ["Si", 0.875, 0.875, 0.1208], ["Si", 0.9993, 0.0033, 0.0823], ["Si", 0.2467, 0.2528, 0.0794], ["Si", 0.0026, 0.4971, 0.0769], ["Si", 0.2552, 0.7445, 0.082], ["Si", 0.5013, 0.0001, 0.0781], ["Si", 0.7489, 0.2507, 0.0807], ["Si", 0.5018, 0.4989, 0.0791], ["Si", 0.7533, 0.7495, 0.08], ["Si", 0.1221, 0.3654, 0.0337], ["Si", 0.375, 0.1322, 0.039], ["Si", 0.1348, 0.8782, 0.0466], ["Si", 0.3747, 0.6259, 0.0385], ["Si", 0.6305, 0.3729, 0.0384], ["Si", 0.876, 0.1291, 0.0416], ["Si", 0.6323, 0.8742, 0.038], ["Si", 0.8785, 0.6289, 0.0376], ["Si", 0.0206, 0.2012, 0.9937], ["Si", 0.2476, 0.0021, 0.0013], ["Si", 0.9837, 0.7945, 0.005], ["Si", 0.2623, 0.4893, 0.9972], ["Si", 0.4733, 0.2826, 0.9979], ["Si", 0.7675, 0.9974, 0.9993], ["Si", 0.536, 0.7169, 0.0009], ["Si", 0.7485, 0.5055, 0.9981], ["O", 0.8563, 0.0499, 0.4685], ["Zn", 0.9565, 0.9082, 0.6662], ["O", 0.2562, 0.2626, 0.4558], ["O", 0.7367, 0.4508, 0.7402], ["O", 0.2165, 0.5481, 0.9562], ["Zn", 0.1639, 0.7764, 0.8365], ["N", 0.3956, 0.0066, 0.7922], ["O", 0.8702, 0.6649, 0.7169], ["O", 0.5107, 0.4687, 0.7683], ["N", 0.0358, 0.9581, 0.908], ["Zn", 0.2352, 0.5454, 0.6545], ["N", 0.8125, 0.4354, 0.5736], ["O", 0.4512, 0.2586, 0.4948], ["Zn", 0.5793, 0.1943, 0.5383], ["Si", 0.1477, 0.0205, 0.8829], ["O", 0.0219, 0.3548, 0.7479], ["O", 0.8784, 0.9939, 0.565], ["O", 0.5263, 0.9875, 0.4451], ["O", 0.8752, 0.4536, 0.6535], ["Zn", 0.4646, 0.8757, 0.9167], ["O", 0.8032, 0.2109, 0.7087], ["Si", 0.0509, 0.7011, 0.6108], ["N", 0.191, 0.9607, 0.8406], ["N", 0.8178, 0.4579, 0.9571], ["Si", 0.89, 0.7924, 0.8145], ["Si", 0.2199, 0.28, 0.6704], ["O", 0.4334, 0.3293, 0.8541], ["N", 0.6384, 0.6301, 0.4201], ["O", 0.7202, 0.0204, 0.7594], ["Zn", 0.6867, 0.5348, 0.5919], ["Zn", 0.3599, 0.1176, 0.9342], ["Zn", 0.3979, 0.4019, 0.7246], ["O", 0.3045, 0.893, 0.559], ["Zn", 0.2382, 0.7985, 0.6849], ["Zn", 0.1362, 0.7097, 0.4523], ["N", 0.7794, 0.6761, 0.8123], ["Zn", 0.5053, 0.9659, 0.8395], ["O", 0.5169, 0.0452, 0.9043], ["N", 0.5088, 0.8071, 0.8641], ["Zn", 0.6235, 0.2187, 0.697], ["N", 0.3309, 0.0404, 0.496], ["Zn", 0.0442, 0.2161, 0.7874], ["O", 0.9552, 0.216, 0.9516], ["Zn", 0.686, 0.0817, 0.4628], ["Zn", 0.0599, 0.2736, 0.5434], ["Si", 0.3149, 0.2876, 0.5783], ["Zn", 0.8296, 0.6301, 0.6624], ["N", 0.5169, 0.5086, 0.5987], ["Si", 0.4169, 0.7982, 0.5528], ["N", 0.4629, 0.2368, 0.5783], ["O", 0.8132, 0.9186, 0.8272], ["Zn", 0.7928, 0.5129, 0.8368], ["Si", 0.6083, 0.6282, 0.9339], ["N", 0.7691, 0.8121, 0.4469], ["Si", 0.8604, 0.5459, 0.9168], ["N", 0.1129, 0.0709, 0.9829], ["O", 0.3633, 0.6608, 0.5535], ["O", 0.4138, 0.4843, 0.6718], ["O", 0.3327, 0.9518, 0.6841], ["O", 0.0058, 0.3099, 0.6008], ["O", 0.1931, 0.4355, 0.8873], ["O", 0.3662, 0.8638, 0.4102], ["O", 0.9248, 0.8446, 0.5067], ["Si", 0.77, 0.0467, 0.8067], ["O", 0.643, 0.092, 0.8278], ["O", 0.9958, 0.8952, 0.432], ["O", 0.9354, 0.0196, 0.721], ["Zn", 0.7371, 0.6504, 0.47], ["O", 0.6887, 0.1338, 0.5954], ["Zn", 0.993, 0.1841, 0.6394], ["Si", 0.0414, 0.9372, 0.7447], ["Zn", 0.8772, 0.3772, 0.7095], ["O", 0.2094, 0.1994, 0.8131], ["N", 0.8816, 0.1452, 0.7893], ["Si", 0.5003, 0.4248, 0.6388], ["Si", 0.4159, 0.5251, 0.5612], ["N", 0.0052, 0.6025, 0.9169], ["O", 0.5251, 0.8007, 0.5856], ["N", 0.1554, 0.0295, 0.7605], ["O", 0.5169, 0.4348, 0.4456], ["Si", 0.2518, 0.6236, 0.7622], ["N", 0.6271, 0.5971, 0.984], ["Si", 0.1306, 0.4491, 0.7338], ["Si", 0.0023, 0.7192, 0.7328], ["N", 0.74, 0.6529, 0.9078], ["O", 0.0212, 0.5574, 0.5997], ["O", 0.6929, 0.2195, 0.9008], ["Zn", 0.2453, 0.29, 0.864], ["Si", 0.228, 0.9336, 0.5182], ["Si", 0.2434, 0.0511, 0.8026], ["O", 0.8012, 0.5331, 0.5013], ["Zn", 0.8322, 0.3069, 0.9262], ["Zn", 0.3631, 0.8343, 0.7775], ["O", 0.122, 0.1665, 0.6757], ["O", 0.0986, 0.9976, 0.534], ["O", 0.8557, 0.4369, 0.8815], ["Si", 0.8063, 0.406, 0.5236], ["O", 0.0366, 0.5666, 0.4441], ["Si", 0.1554, 0.5597, 0.9109], ["Zn", 0.7647, 0.6152, 0.7602], ["O", 0.5363, 0.8406, 0.6631], ["Si", 0.9278, 0.4383, 0.6072], ["N", 0.9714, 0.821, 0.7716], ["O", 0.3222, 0.7133, 0.7293], ["Si", 0.6135, 0.7993, 0.6241], ["Zn", 0.2472, 0.0808, 0.7139], ["Zn", 0.5293, 0.0799, 0.7624], ["Si", 0.5314, 0.3852, 0.4897], ["Si", 0.6344, 0.385, 0.7695], ["Zn", 0.466, 0.3823, 0.912], ["Si", 0.0277, 0.9604, 0.9577], ["N", 0.0848, 0.1301, 0.4245], ["O", 0.8849, 0.0489, 0.6389], ["O", 0.5929, 0.044, 0.5116], ["O", 0.2651, 0.2732, 0.6242], ["N", 0.2913, 0.6929, 0.8055], ["O", 0.9917, 0.7611, 0.847], ["Si", 0.4756, 0.9755, 0.6724], ["Zn", 0.3792, 0.4167, 0.8067], ["Si", 0.9853, 0.9054, 0.5456], ["N", 0.8926, 0.9139, 0.9821], ["Zn", 0.611, 0.2595, 0.8497], ["O", 0.6883, 0.0658, 0.9632], ["Zn", 0.6685, 0.7305, 0.8598], ["O", 0.5081, 0.5481, 0.909], ["Zn", 0.0092, 0.773, 0.9049], ["N", 0.1595, 0.4185, 0.6843], ["O", 0.0409, 0.7971, 0.5738], ["O", 0.2236, 0.6796, 0.8889], ["Si", 0.8346, 0.1095, 0.7421], ["N", 0.2304, 0.2382, 0.5386], ["O", 0.588, 0.252, 0.7532], ["N", 0.073, 0.8372, 0.7053], ["O", 0.1865, 0.7001, 0.6338], ["N", 0.5759, 0.2962, 0.6488], ["O", 0.3726, 0.3906, 0.9867], ["O", 0.4902, 0.0565, 0.6323], ["O", 0.1944, 0.8166, 0.4926], ["O", 0.5469, 0.0537, 0.7055], ["O", 0.3298, 0.2412, 0.7018], ["Zn", 0.3802, 0.6863, 0.8598], ["N", 0.8875, 0.3589, 0.4231], ["Si", 0.7894, 0.0214, 0.6023], ["O", 0.9154, 0.3043, 0.5123], ["O", 0.2227, 0.1396, 0.8979], ["O", 0.942, 0.7493, 0.6397], ["Si", 0.6076, 0.1371, 0.9298], ["O", 0.3315, 0.9628, 0.9618], ["O", 0.0825, 0.815, 0.9666], ["Si", 0.4753, 0.9754, 0.4913], ["O", 0.7193, 0.8998, 0.6156], ["O", 0.5218, 0.7538, 0.9518], ["Si", 0.8825, 0.9018, 0.464], ["O", 0.6734, 0.22, 0.4315], ["O", 0.6658, 0.3382, 0.5103], ["N", 0.2675, 0.4612, 0.7617], ["O", 0.6883, 0.3799, 0.8145], ["Zn", 0.9498, 0.2166, 0.4571], ["Si", 0.3087, 0.1991, 0.4965], ["O", 0.4736, 0.8361, 0.5093], ["N", 0.4952, 0.2366, 0.9487], ["O", 0.6843, 0.6701, 0.6317], ["N", 0.1002, 0.6038, 0.7434], ["O", 0.3008, 0.4401, 0.574], ["Si", 0.5505, 0.1811, 0.6148], ["O", 0.4793, 0.489, 0.5192]]}, "structure_after_r2scan": {"lattice_angstrom": [[10.88, 0.0, 0.0], [0.0, 10.88, 0.0], [0.0, 0.0, 33.779]], "sites_fractional": [["Si", 0.0264, 0.0068, 0.4007], ["Si", 0.2037, 0.2239, 0.4122], ["Si", 0.9743, 0.487, 0.4116], ["Si", 0.2606, 0.758, 0.4007], ["Si", 0.4659, 0.9659, 0.4012], ["Si", 0.768, 0.2783, 0.4015], ["Si", 0.5435, 0.5201, 0.4062], ["Si", 0.7255, 0.7511, 0.4035], ["Si", 0.121, 0.3789, 0.3677], ["Si", 0.3648, 0.1304, 0.3681], ["Si", 0.1352, 0.8744, 0.3578], ["Si", 0.3805, 0.6155, 0.3653], ["Si", 0.6307, 0.3827, 0.3597], ["Si", 0.8736, 0.1201, 0.3633], ["Si", 0.6182, 0.8787, 0.3597], ["Si", 0.8749, 0.6303, 0.3653], ["Si", 0.0009, 0.2502, 0.3246], ["Si", 0.2556, 0.0067, 0.3215], ["Si", 0.9994, 0.7494, 0.3225], ["Si", 0.2496, 0.4966, 0.3245], ["Si", 0.4975, 0.2501, 0.3247], ["Si", 0.7496, 0.0019, 0.3218], ["Si", 0.4967, 0.7437, 0.3226], ["Si", 0.7561, 0.5077, 0.3219], ["Si", 0.125, 0.125, 0.2818], ["Si", 0.375, 0.375, 0.2818], ["Si", 0.125, 0.625, 0.2818], ["Si", 0.375, 0.875, 0.2818], ["Si", 0.625, 0.125, 0.2818], ["Si", 0.875, 0.375, 0.2818], ["Si", 0.625, 0.625, 0.2818], ["Si", 0.875, 0.875, 0.2818], ["Si", 0.0, 0.0, 0.2416], ["Si", 0.25, 0.25, 0.2416], ["Si", 0.0, 0.5, 0.2416], ["Si", 0.25, 0.75, 0.2416], ["Si", 0.5, 0.0, 0.2416], ["Si", 0.75, 0.25, 0.2416], ["Si", 0.5, 0.5, 0.2416], ["Si", 0.75, 0.75, 0.2416], ["Si", 0.125, 0.375, 0.2013], ["Si", 0.375, 0.125, 0.2013], ["Si", 0.125, 0.875, 0.2013], ["Si", 0.375, 0.625, 0.2013], ["Si", 0.625, 0.375, 0.2013], ["Si", 0.875, 0.125, 0.2013], ["Si", 0.625, 0.875, 0.2013], ["Si", 0.875, 0.625, 0.2013], ["Si", 0.0, 0.25, 0.161], ["Si", 0.25, 0.0, 0.161], ["Si", 0.0, 0.75, 0.161], ["Si", 0.25, 0.5, 0.161], ["Si", 0.5, 0.25, 0.161], ["Si", 0.75, 0.0, 0.161], ["Si", 0.5, 0.75, 0.161], ["Si", 0.75, 0.5, 0.161], ["Si", 0.125, 0.125, 0.1208], ["Si", 0.375, 0.375, 0.1208], ["Si", 0.125, 0.625, 0.1208], ["Si", 0.375, 0.875, 0.1208], ["Si", 0.625, 0.125, 0.1208], ["Si", 0.875, 0.375, 0.1208], ["Si", 0.625, 0.625, 0.1208], ["Si", 0.875, 0.875, 0.1208], ["Si", 0.9974, 0.0048, 0.0822], ["Si", 0.2438, 0.254, 0.0797], ["Si", 0.9988, 0.4994, 0.0773], ["Si", 0.2513, 0.7477, 0.0824], ["Si", 0.4976, 0.0025, 0.0785], ["Si", 0.7456, 0.2532, 0.0808], ["Si", 0.4985, 0.5015, 0.0794], ["Si", 0.7505, 0.7512, 0.0801], ["Si", 0.1156, 0.3651, 0.0345], ["Si", 0.3679, 0.1313, 0.0387], ["Si", 0.1283, 0.8763, 0.046], ["Si", 0.3687, 0.6287, 0.0392], ["Si", 0.623, 0.3734, 0.0384], ["Si", 0.8704, 0.13, 0.0419], ["Si", 0.6253, 0.8748, 0.0386], ["Si", 0.8715, 0.6284, 0.037], ["Si", 0.0123, 0.2033, 0.9942], ["Si", 0.2375, 0.0013, 0.001], ["Si", 0.9742, 0.7958, 0.0048], ["Si", 0.254, 0.492, 0.9996], ["Si", 0.4618, 0.2861, 0.9988], ["Si", 0.7575, 1.0, 0.0008], ["Si", 0.525, 0.7216, 0.0009], ["Si", 0.7348, 0.5091, 0.9984], ["O", 0.8548, 0.0528, 0.4703], ["Zn", 0.9525, 0.911, 0.6678], ["O", 0.2508, 0.2656, 0.4568], ["O", 0.7231, 0.4516, 0.7409], ["O", 0.2001, 0.556, 0.9603], ["Zn", 0.1534, 0.7655, 0.8388], ["N", 0.3888, 0.0133, 0.799], ["O", 0.8614, 0.668, 0.7181], ["O", 0.498, 0.4727, 0.7696], ["N", 0.0179, 0.9617, 0.908], ["Zn", 0.2348, 0.5471, 0.6557], ["N", 0.8075, 0.4346, 0.5752], ["O", 0.4479, 0.2604, 0.4952], ["Zn", 0.5724, 0.1964, 0.5397], ["Si", 0.1326, 0.0205, 0.883], ["O", 0.0093, 0.3535, 0.7476], ["O", 0.8692, 0.9888, 0.5667], ["O", 0.5209, 0.9934, 0.4464], ["O", 0.8699, 0.4536, 0.6549], ["Zn", 0.4323, 0.876, 0.9171], ["O", 0.787, 0.2093, 0.711], ["Si", 0.046, 0.7027, 0.6126], ["N", 0.1782, 0.9551, 0.8416], ["N", 0.7991, 0.4601, 0.9565], ["Si", 0.8786, 0.7939, 0.8156], ["Si", 0.2127, 0.2819, 0.6721], ["O", 0.4213, 0.3353, 0.856], ["N", 0.6389, 0.6322, 0.42], ["O", 0.7074, 0.0221, 0.7629], ["Zn", 0.6856, 0.5436, 0.5914], ["Zn", 0.344, 0.1232, 0.9354], ["Zn", 0.3843, 0.4079, 0.7255], ["O", 0.3051, 0.8982, 0.5619], ["Zn", 0.2324, 0.7964, 0.6885], ["Zn", 0.1352, 0.7108, 0.4545], ["N", 0.7648, 0.6809, 0.812], ["Zn", 0.5037, 0.9911, 0.8477], ["O", 0.5071, 0.0441, 0.906], ["N", 0.4844, 0.8117, 0.8612], ["Zn", 0.6056, 0.2171, 0.6998], ["N", 0.3261, 0.0447, 0.4986], ["Zn", 0.0399, 0.209, 0.7844], ["O", 0.9464, 0.2171, 0.9519], ["Zn", 0.6836, 0.0815, 0.4638], ["Zn", 0.0573, 0.2852, 0.543], ["Si", 0.3103, 0.2911, 0.5805], ["Zn", 0.8251, 0.6311, 0.6634], ["N", 0.5178, 0.5118, 0.6003], ["Si", 0.4161, 0.8024, 0.5542], ["N", 0.4584, 0.2398, 0.5805], ["O", 0.8044, 0.9206, 0.8296], ["Zn", 0.7821, 0.5203, 0.8371], ["Si", 0.5926, 0.6335, 0.9338], ["N", 0.7678, 0.8162, 0.4476], ["Si", 0.844, 0.5478, 0.9168], ["N", 0.104, 0.0728, 0.983], ["O", 0.3634, 0.6647, 0.5561], ["O", 0.4084, 0.4823, 0.6723], ["O", 0.3201, 0.9543, 0.6843], ["O", 0.0044, 0.3145, 0.6011], ["O", 0.1916, 0.4361, 0.8934], ["O", 0.3651, 0.8634, 0.413], ["O", 0.9237, 0.8472, 0.5077], ["Si", 0.7629, 0.0504, 0.8094], ["O", 0.6424, 0.101, 0.8325], ["O", 0.9958, 0.8993, 0.4338], ["O", 0.9235, 0.0199, 0.7231], ["Zn", 0.7381, 0.6533, 0.4704], ["O", 0.6843, 0.1342, 0.5975], ["Zn", 0.9945, 0.1866, 0.6383], ["Si", 0.0321, 0.9399, 0.7468], ["Zn", 0.8633, 0.3737, 0.7099], ["O", 0.1979, 0.1988, 0.8163], ["N", 0.874, 0.1454, 0.7909], ["Si", 0.4988, 0.4263, 0.6399], ["Si", 0.4136, 0.528, 0.5638], ["N", 0.9897, 0.6029, 0.9182], ["O", 0.5285, 0.806, 0.5859], ["N", 0.1434, 0.0379, 0.7627], ["O", 0.514, 0.4409, 0.4471], ["Si", 0.2451, 0.6226, 0.7628], ["N", 0.6138, 0.6013, 0.9835], ["Si", 0.1183, 0.4503, 0.735], ["Si", 0.9936, 0.721, 0.7347], ["N", 0.7221, 0.6548, 0.9065], ["O", 0.0145, 0.5596, 0.6015], ["O", 0.6807, 0.2222, 0.9026], ["Zn", 0.2315, 0.2933, 0.8653], ["Si", 0.2247, 0.9371, 0.5215], ["Si", 0.234, 0.0513, 0.8052], ["O", 0.7843, 0.5402, 0.5058], ["Zn", 0.8218, 0.3078, 0.9273], ["Zn", 0.3804, 0.8309, 0.8062], ["O", 0.1141, 0.1687, 0.6775], ["O", 0.0953, 0.001, 0.5381], ["O", 0.8397, 0.4397, 0.8815], ["Si", 0.7999, 0.4091, 0.5251], ["O", 0.0287, 0.5673, 0.4473], ["Si", 0.1409, 0.5616, 0.9149], ["Zn", 0.7512, 0.6174, 0.76], ["O", 0.5235, 0.8406, 0.664], ["Si", 0.9226, 0.4398, 0.6085], ["N", 0.9618, 0.823, 0.7734], ["O", 0.3131, 0.6906, 0.7261], ["Si", 0.6083, 0.8033, 0.6263], ["Zn", 0.2385, 0.0812, 0.7153], ["Zn", 0.514, 0.0787, 0.7647], ["Si", 0.5269, 0.3884, 0.4909], ["Si", 0.6206, 0.388, 0.7707], ["Zn", 0.4412, 0.3883, 0.9145], ["Si", 0.0145, 0.9645, 0.9578], ["N", 0.0843, 0.1319, 0.4241], ["O", 0.8863, 0.0524, 0.6396], ["O", 0.5891, 0.0467, 0.5132], ["O", 0.2572, 0.2709, 0.6258], ["N", 0.2848, 0.6822, 0.8085], ["O", 0.9789, 0.7558, 0.8481], ["Si", 0.4639, 0.9757, 0.6738], ["Zn", 0.3667, 0.4196, 0.8081], ["Si", 0.9813, 0.9064, 0.5473], ["N", 0.8813, 0.9155, 0.9828], ["Zn", 0.6038, 0.2709, 0.8521], ["O", 0.6764, 0.0701, 0.9652], ["Zn", 0.6506, 0.7363, 0.8585], ["O", 0.4848, 0.5578, 0.9087], ["Zn", 0.9957, 0.7753, 0.9061], ["N", 0.1537, 0.4217, 0.6857], ["O", 0.0357, 0.7977, 0.5755], ["O", 0.2092, 0.6805, 0.8922], ["Si", 0.822, 0.109, 0.7443], ["N", 0.2278, 0.2487, 0.5395], ["O", 0.5734, 0.2532, 0.756], ["N", 0.0657, 0.8397, 0.7079], ["O", 0.1798, 0.7013, 0.6358], ["N", 0.573, 0.2975, 0.6509], ["O", 0.3645, 0.3964, 0.9855], ["O", 0.4853, 0.0595, 0.6347], ["O", 0.1893, 0.8191, 0.4968], ["O", 0.5328, 0.051, 0.7084], ["O", 0.3217, 0.2427, 0.7036], ["Zn", 0.3728, 0.6642, 0.8682], ["N", 0.8842, 0.3616, 0.4227], ["Si", 0.7852, 0.0229, 0.6046], ["O", 0.9118, 0.3122, 0.5124], ["O", 0.2101, 0.1387, 0.898], ["O", 0.9377, 0.7517, 0.6416], ["Si", 0.5957, 0.1394, 0.9314], ["O", 0.3171, 0.962, 0.9602], ["O", 0.0707, 0.8185, 0.9659], ["Si", 0.4707, 0.9796, 0.4926], ["O", 0.7149, 0.9059, 0.6219], ["O", 0.5093, 0.7603, 0.9515], ["Si", 0.8816, 0.905, 0.4652], ["O", 0.6731, 0.2208, 0.4328], ["O", 0.6607, 0.3403, 0.5116], ["N", 0.2536, 0.458, 0.7638], ["O", 0.6759, 0.3865, 0.8156], ["Zn", 0.9463, 0.2181, 0.4568], ["Si", 0.3046, 0.2036, 0.4976], ["O", 0.4693, 0.8398, 0.5103], ["N", 0.4811, 0.2379, 0.9494], ["O", 0.6802, 0.6745, 0.6334], ["N", 0.088, 0.6038, 0.7464], ["O", 0.2988, 0.4451, 0.5793], ["Si", 0.5469, 0.183, 0.6169], ["O", 0.4694, 0.4867, 0.5214]]}, "definitions": "The barrier for holes is the channel's valence edge less the insulator's, and that for electrons is the insulator's conduction edge less the channel's. By our own rule, the glass's valence edge passes over one filled level for every 20 anions, which in oxides usually puts it 0.2 to 0.7 eV under the highest, and with nitrogen can put it further. Its conduction edge passes over up to as many empty levels that are spread over fewer than ten atoms.", "notes_on_the_results": {"why_null": "Most of this design's stacks have no gap, so charge can cross their interfaces and pin the line-up. The mean barriers are left null, as are those of each stack with no gap."}, "run_times": ["r²SCAN and HSE06 on the channel's crystal in our DFT code (8 atoms): 26 s on 16 vCPUs (Intel Xeon).", "melt, quench and vibrations of the glass with PET-MAD, 6 runs (129 atoms): 1,399 to 3,951 s each on 4 vCPUs (AMD EPYC, Intel Xeon).", "r²SCAN relaxation of the glass in our DFT code, 6 runs (129 atoms): 136 to 1,018 s each on 16 vCPUs (Intel Xeon).", "levels of the glass in our DFT code, once with HSE06 and twice with dielectric-dependent PBE0, 6 runs (129 atoms): 317 to 816 s each on 16 vCPUs (AMD EPYC, Intel Xeon).", "melt and quench of the insulator on the channel with PET-MAD, 10 runs (254 atoms): 746 to 2,133 s each on 16 vCPUs (AMD EPYC, Intel Xeon).", "r²SCAN relaxation of the stack in our DFT code, 10 runs (254 atoms): 187 to 436 s each on 16 vCPUs (AMD EPYC, Intel Xeon)."]}